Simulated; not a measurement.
{"formula": "NbRh4Zn3", "space_group": "P4/mmm", "property": "relaxed structure and formation energy", "method": {"name": "r²SCAN", "program": "dft", "known_error": "On alloys and other crystals with few anions or none in our tests, it missed measured formation enthalpies by 0.05 eV per atom and volumes by 1.5% on average. Its competing phases and elements may have used one too. Put on one zero, their energies agreed within 0.13 meV per atom in nine of ten, but about one magnetic run in fifty ended in another state."}, "notes": ["A learned potential took the relaxation's first steps, and DFT finished it. No distortion of lower symmetry was looked for, except any that an order of spins or orbitals brings, so the crystal may be unstable against one.", "The hull is built from a list of measured and predicted phases of these elements, in the same method. Most of those were relaxed by a learned potential and then loosely by DFT, which in a few left the potential's cell as it was.", "In our tests the cohesive energies of 22 transition metals missed by 0.4 eV per atom on average, and a compound carries its elements' errors in proportion.", "The states at the Fermi level are averaged over about 0.1 eV.", "A label such as Zn1 counts that element's sites, in the structure's order.", "The formation energy is relative to bcc Nb, fcc Rh and hcp Zn.", "Our list of phases has no other structure of this formula, so none was compared."], "structure": {"cell": {"a": 4.262, "c": 6.119}, "sites": [["Nb", "1a", 0, 0, 0], ["Rh", "4i", 0, 0.5, 0.2541], ["Zn", "1b", 0, 0, 0.5], ["Zn", "1c", 0.5, 0.5, 0], ["Zn", "1d", 0.5, 0.5, 0.5]], "relaxed_in": "r²SCAN", "before_relaxation": {"source": "a calculated one from the Alexandria database", "space_group": "P4/mmm", "cell": {"a": 4.324, "c": 6.153}, "sites": [["Nb", "1a", 0, 0, 0], ["Rh", "4i", 0, 0.5, 0.2536], ["Zn", "1b", 0, 0, 0.5], ["Zn", "1c", 0.5, 0.5, 0], ["Zn", "1d", 0.5, 0.5, 0.5]]}}, "values": {"formation_energy_eV_per_atom": -0.595, "energy_above_hull_meV_per_atom": 0, "cohesive_energy_eV_per_atom": 4.67, "band_gap_eV": 0.0, "states_at_fermi_level_per_eV_per_atom": 0.24, "unenhanced_sommerfeld_coefficient_mJ_per_K2_per_mol_of_atoms": 0.58, "density_g_per_cm3": 10.47, "volume_Å3_per_atom": 13.89, "magnetic_order": "none", "dimensions_of_bonding": 3, "is_polar": false, "nearest_neighbours_Å": {"Rh–Zn": 2.61, "Nb–Rh": 2.64}, "neighbours": {"Nb": "8 Rh at 2.64 Å and 6 Zn (4 at 3.01 and 2 at 3.06 Å)", "Rh": "6 Zn (4 at 2.61 and 2 at 2.64 Å), 2 Nb at 2.64 Å and 6 Rh (5 at 3.01 and 1 at 3.11 Å)", "Zn1": "8 Rh at 2.61 Å, 4 Zn at 3.01 Å and 2 Nb at 3.06 Å", "Zn2": "8 Rh at 2.64 Å, 4 Nb at 3.01 Å and 2 Zn at 3.06 Å", "Zn3": "8 Rh at 2.61 Å and 6 Zn (4 at 3.01 and 2 at 3.06 Å)"}, "lowest_mixture_of_other_formulas": [{"formula": "NbRh6Zn5", "space_group": "Cmmm", "share_of_atoms": 0.75, "formation_energy_eV_per_atom": -0.549, "structure_is_from": "Alexandria"}, {"formula": "NbRh2Zn", "space_group": "I4/mmm", "share_of_atoms": 0.25, "formation_energy_eV_per_atom": -0.595, "structure_is_from": "OQMD"}], "energy_above_that_mixture_meV_per_atom": -34}, "notes_on_the_results": {"notes": ["The relaxed crystal is itself among the listed phases, one from Alexandria.", "No lower state came from starting with parallel spins."]}, "run_times": {"relaxation_and_ground_state": ["The learned potential PET-MAD, first guess at the structure, which DFT may not use (8 atoms): 16 s on 4 vCPUs (AMD EPYC).", "r²SCAN single point, 5 runs (8 atoms): from 8 s (256 k-points, light settings) to 16 s (768 k-points) on 4 vCPUs (AMD EPYC), summing to 57 s.", "r²SCAN relaxation (8 atoms, 360 k-points, 6 steps): 19 s on 4 vCPUs (AMD EPYC).", "r²SCAN single point with band energies (8 atoms, 392 k-points, bands at 193 k-points): 18 s on 4 vCPUs (AMD EPYC).", "Together these used 7.3 vCPU-minutes."]}}